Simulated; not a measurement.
{"formula": "ZrPtGa", "space_group": "P-62m", "property": "electric field gradients and quadrupole couplings", "method": {"name": "r²SCAN", "program": "dft", "known_error": "These runs use's own PAW data, which differ from the ground state's."}, "notes": ["The gradients are for atoms at rest. Vzz is the tensor's principal value of largest size. A coupling is the size of eQVzz/h, for the isotope's tabulated quadrupole moment Q (Stone, IAEA, INDC(NDS)-0833, 2021). A site's number counts its element's sites in the structure's order.", "Spin–orbit coupling is left out, which can move the gradients at and beside Pt. In our tests it moved some heavy elements' by next to nothing, and Bi's in Bi₂Se₃ by over half.", "The remaining notes are on the crystal's structure and ground state.", "A real form can lie above another if it is made at high pressure or temperature. DFT can also misrank two forms, as r²SCAN puts rutile above anatase, and hcp Co above bcc."], "caution": "Some of these results are doubtful; see the notes after them.", "values": {"sites": {"Zr": {"Vzz_1e21_V_per_m2": -3.84, "asymmetry": 0.77, "isotope": "91Zr", "quadrupole_coupling_size_MHz": 16.4, "highest_NQR_line_MHz": 4.5}, "Pt1": {"Vzz_1e21_V_per_m2": 19.7, "asymmetry": 0.0, "Vzz_axis": "along c"}, "Pt2": {"Vzz_1e21_V_per_m2": 31.0, "asymmetry": 0.0, "Vzz_axis": "along c"}, "Ga": {"Vzz_1e21_V_per_m2": -2.48, "asymmetry": 0.84, "isotope": "69Ga", "quadrupole_coupling_size_MHz": 10.2, "highest_NQR_line_MHz": 5.69}}}, "structure": {"cell": {"a": 7.128, "c": 3.599}, "sites": [["Zr", "3f", 0.3964, 0, 0], ["Pt", "1a", 0, 0, 0], ["Pt", "2d", "1/3", "2/3", 0.5], ["Ga", "3g", 0.7358, 0, 0.5]], "relaxed_in": "r²SCAN", "starting_structure": "a calculated one from the Materials Project"}, "ground_state": {"method": "r²SCAN", "program": "dft", "energy_above_hull_meV_per_atom": 9, "magnetic_order": "none"}, "notes_on_the_results": {"notes": ["By Löwdin's projections in the DFT code, Pt1's d orbitals hold 8.87 electrons, and dxy + dx²−y² − (dxz + dyz)/2 − dz² is −0.04, with z along the axis of Vzz; Pt2's d orbitals hold 8.87 electrons, and dxy + dx²−y² − (dxz + dyz)/2 − dz² is −0.03, with z along the axis of Vzz. These counts move charge from anions to cations, so they compare only between sites with like neighbours, and to about 0.03 electron. A positive imbalance makes Vzz more positive, but uneven p orbitals, which aren't counted, often outweigh it.", "The gradient at Pt1 and Pt2 is what is left of large parts that cancel.", "At Zr and Ga, a coarser mesh of k-points may change the gradient by up to a quarter, or by 0.04 × 10²¹ V/m² where it is small.", "We haven't compared a gradient at Pt1 and Pt2 with measurement, so the known error doesn't cover it.", "Where the asymmetry is near 1, Vzz's sign and axis say little.", "The remaining notes are on the crystal's structure and ground state.", "The crystal lies 9 meV per atom above another structure of this formula, one from the Materials Project in space group P-62c."]}, "run_times": {"this_property": ["r²SCAN single point with electric field gradients (9 atoms, 3,312 k-points): 95 s on 4 vCPUs (Intel Xeon).", "r²SCAN single point with electric field gradients on a coarser k-mesh as a check (9 atoms, 1,458 k-points): 70 s on 4 vCPUs (Intel Xeon).", "r²SCAN single point (9 atoms, 686 k-points): 30 s on 4 vCPUs (AMD EPYC).", "Together these used 13 vCPU-minutes."]}}